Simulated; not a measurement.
{"formula": "TlGaTe2", "space_group": "I4/mcm", "property": "sound speeds, the Debye temperature, and rough estimates of the thermal conductivity", "method": {"name": "Christoffel's equation for sound, starting from the crystal as relaxed in rev-vdW-DF2", "program": "VASP 6.6.1", "run_in": "rev-vdW-DF2", "by_quantity": ["Debye temperature, longitudinal speed of sound, transverse speed of sound: rev-vdW-DF2, from the elastic constants"], "in_general": "The elastic constants, from strained cells in the ground state's own method, give the speeds and the Debye temperature. Cahill's model gives the conductivity of a glass, and Slack's formula a rough one for the crystal, with no scattering calculated and the anharmonicity guessed from Poisson's ratio. In our test on 51 measured crystals, with r²SCAN's elastic constants, Slack's was typically off by a factor of 2.6, either way. The ground state's own program gives the stresses. Our own scripts fit the elastic constants to them, and apply the published formulas."}, "values": {"longitudinal_sound_speed_of_a_polycrystal_in_km/s": 2.56, "shear_sound_speed_of_a_polycrystal_in_km/s": 1.46, "Debye_mean_of_the_sound_speeds_in_km/s": 1.61, "highest_sound_speed_in_any_direction_in_km/s": 3.01, "lowest_sound_speed_in_any_direction_in_km/s": 1.22, "acoustic_impedance_of_a_polycrystal_in_MRayl": 18.2, "Debye_temperature_from_the_elastic_constants_in_K": 153, "least_lattice_thermal_conductivity_at_300_K_by_Cahill's_model_in_W/(m_K)": 0.3, "lattice_thermal_conductivity_at_300_K_by_Slack's_formula_in_W/(m_K)": 1.7}, "structure": {"cell": {"a": 8.469, "c": 6.889}, "sites": [["Tl", "4a", 0, 0, 0.25], ["Ga", "4b", 0, 0.5, 0.25], ["Te", "8h", 0.1721, 0.6721, 0]], "relaxed_in": "rev-vdW-DF2", "starting_structure": "a measured one from the Crystallography Open Database"}, "notes_on_the_results": {"notes": ["Sound, from the elastic constants by VASP's rev-vdW-DF2: in a polycrystal 2.56 km/s lengthwise and 1.46 in shear, from a bulk modulus of 26.1 GPa, a shear modulus of 15.3 GPa and a density of 7.12 g/cm³. Its acoustic impedance is 18.2 MRayl.", "The three waves' speeds in km/s are 2.34, 1.53 and 1.38 along a; 3.01, 1.53 and 1.53 along c. Over all directions they range from 1.22 to 3.01.", "Debye temperature: 153 K, from a mean speed of 1.61 km/s, which is over the single crystal's directions and weights the slowest waves most.", "Cahill's model gives 0.30 W/(m K) at 300 K for the conductivity that its lattice would have as a glass, which is roughly the least that it could have.", "Slack's formula gives 1.7 W/(m K) at 300 K, for 8 atoms in the primitive cell and a Grüneisen parameter of 1.53, which is only guessed from Poisson's ratio, 0.26. No scattering of phonons was calculated."]}, "run_times": {"this_calculation": ["The learned potential PET-OMat, finite-difference Hessian to precondition DFT's relaxation, 4 runs (8 atoms): 11 s each on 4 vCPUs (AMD EPYC), summing to 44 s.", "VASP, rev-vdW-DF2 relaxation in a fixed cell for the elastic constants, 4 runs (8 atoms, 10×10×10 k-mesh, 3 steps): 9.9 to 15 min each on 16 vCPUs (AMD EPYC), summing to 46 min.", "Together these used 12 vCPU-hours."]}}